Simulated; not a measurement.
{"material": "amorphous SiO₂/largely crystalline HfO₂ with an oxide layer of 50% P and 50% U", "family": "dipole layers between amorphous silica and largely crystalline hafnia", "design": {"dopant": "U", "codopant": "P", "share": 50}, "added_cations_1e14_per_cm2": {"P": 3.63, "U": 3.63}, "method": "Learned potentials made this structure. NEP89 quenched the two films, and PET-MAD relaxed them, and then, with every mass set to 25 u, melted the middle of the stack at 5000 K, held it at 3200 K for 4.5 ps, cooled it to 1400 K in 9 ps and then to 100 K, and relaxed it. r²SCAN at 500 eV (PAW, Γ point, dipole correction) then relaxed it for up to 12 steps, towards 0.12 eV/Å. Atoms tagged 0 stayed where the potentials put them, and those tagged 2 moved as one body. The undoped stacks' and crystalline oxides' values were calculated beforehand in the DFT code, with the same PAW files. A threshold shift is the vacuum step of a blank, which is the same stack with a layer of HfO₂, less this stack's. In trials with P alone, no chain of bonds joined the silica to the hafnia in 3 of 16 cells. The shift of such a cell is that of two separate faces with the oxide between them, and not of a bonded gate stack.", "check_against_measurements": "This method missed its check: for six elements, differences between mean shifts were 0.32 V off, where 0.25 was allowed and predicting no change gives 0.44. That supports a large change's direction, and not its size. The other quantities are unchecked. No measured shift was compared for P. No measured shift was compared for U.", "limits": "There is no silicon channel, gate metal or fixed charge, and the layer was put at the interface by hand. The potentials have no explicit long-range electrostatics. PET-MAD's energies favour large dipoles more than r²SCAN's do, so it probably exaggerates differences between layers. The slab's free faces can set its gap. The melt's height is fixed by an assumed volume for each oxide, which the added thickness mostly repeats.", "note": "This is one small glass. Its step scatters from glass to glass by 0.6 to 1.2 V, depending on the layer, so only the mean of many is a prediction. A state's shares are as the DFT code divides it among the atoms, and another division would give other shares.", "zero_of_the_shifts": "The blank only adds HfO₂ to HfO₂, which should shift nothing, yet its vacuum step lies 0.26 ± 0.05 V from that of the stack with no layer, for an unknown cause. So the zero of these shifts is unsure by about that much, and those from the blank were mostly more negative than the measured ones.", "threshold_shift_of_all_cells_V": {"mean": -0.467, "standard_error": 0.073, "cells": 119, "mean_from_the_stack_with_no_layer": -0.19}, "r2SCAN": {"vacuum_step_hafnia_less_silica_eV": -1.999, "slab_gap_eV": 1.104, "highest_filled_state_shares": {"Si": 0.05, "O": 0.95, "Hf": 0.0, "P": 0.0, "U": 0.0}, "lowest_empty_state_shares": {"Si": 0.0, "O": 0.12, "Hf": 0.01, "P": 0.0, "U": 0.87}, "threshold_shift_V": 1.378, "largest_force_left_eV_per_angstrom": 0.119, "dopants": {"P": {"effective_coordination_number": 3.99, "oxygen_bond_angstrom": 1.533, "share_of_its_oxygens_on_Si": 0.44, "share_of_its_oxygens_on_Hf": 0.44}, "U": {"effective_coordination_number": 5.3, "oxygen_bond_angstrom": 2.075, "share_of_its_oxygens_on_Si": 0.14, "share_of_its_oxygens_on_Hf": 0.68}}, "Si_O_Si_bridges": 43, "oxygens_on_one_Si": 11, "O_O_bonds": 0}, "structure_from_the_learned_potentials": {"cell_angstrom": [10.5, 10.5, 31.0], "elements": "Si O O Si Si O O O O Si O O O Si O Si O Si O O O O Si O Si Si Si Si O O Si O O O Si Si Si Si O O O O Si O O O Si O O O O O O O O Si O O O O O O O O O Si O Si O Si O Si O O O Hf O O Hf O Hf Hf Hf O O Hf Hf O Hf O O O Hf O Hf O O O O O Hf Hf O O Hf O Hf O O O O O O Hf Hf O O Hf O O O O O Hf O Hf O O O Hf O Hf O O O Hf Hf O O Hf O O O O O O O O O O O O O P P O O P U O U O O O U O O O O O O O P U", "tags": "011110101110101011011100011100110011010010000101001111111101111000100001212211212121211222211211112122212211112111122122121122222212211212112121111111111111111111111111111111", "positions_angstrom": [[6.169, 8.598, 8.687], [0.675, 10.393, 11.493], [9.817, 3.104, 10.022], [9.695, 9.953, 11.11], [7.481, 4.536, 12.803], [3.147, 6.063, 6.928], [3.414, 5.503, 10.972], [7.966, 6.501, 6.184], [5.311, 8.057, 9.932], [7.264, 9.757, 13.091], [9.288, 7.358, 13.989], [3.481, 0.656, 8.348], [6.208, 4.612, 11.888], [1.668, 5.991, 7.618], [7.652, 0.086, 17.93], [1.436, 3.488, 6.319], [2.932, 9.525, 12.661], [1.954, 0.296, 12.384], [7.749, 8.847, 8.878], [0.498, 2.909, 15.211], [5.044, 1.382, 10.331], [1.764, 7.372, 11.648], [9.06, 3.06, 6.664], [9.16, 4.525, 7.309], [2.323, 1.757, 8.535], [10.248, 3.961, 11.329], [4.581, 5.085, 12.105], [1.985, 6.129, 10.638], [2.502, 4.258, 5.306], [5.231, 5.897, 5.528], [8.604, 7.712, 9.668], [8.874, 4.495, 12.017], [0.892, 1.212, 9.057], [1.892, 6.64, 9.098], [6.067, 7.679, 11.309], [0.379, 2.229, 13.802], [6.396, 6.218, 6.672], [2.109, 8.178, 12.972], [6.425, 4.864, 7.609], [9.197, 1.808, 7.698], [6.955, 8.928, 14.446], [5.918, 7.503, 7.528], [6.14, 3.351, 7.032], [2.119, 2.193, 6.983], [5.834, 2.175, 8.102], [2.973, 2.864, 9.55], [3.899, 4.96, 5.955], [6.269, 9.144, 12.007], [10.445, 3.09, 5.724], [4.702, 3.563, 6.283], [0.758, 8.818, 13.6], [2.803, 1.325, 11.567], [0.705, 5.155, 10.87], [0.55, 3.124, 12.461], [5.163, 6.728, 12.199], [3.818, 2.335, 10.876], [4.181, 3.444, 11.931], [9.108, 0.587, 10.092], [7.493, 2.953, 6.15], [4.001, 5.116, 13.733], [7.561, 7.098, 10.796], [9.798, 8.492, 10.409], [1.4, 0.995, 13.736], [9.209, 6.753, 8.516], [0.376, 6.528, 6.697], [5.028, 0.92, 8.766], [8.739, 9.779, 12.422], [9.854, 1.72, 9.18], [5.696, 10.062, 8.266], [9.309, 6.097, 7.067], [1.32, 4.409, 7.679], [10.209, 8.502, 14.75], [7.396, 10.032, 23.876], [0.264, 4.002, 20.088], [2.142, 2.296, 25.642], [5.647, 3.667, 24.167], [7.316, 8.744, 20.087], [7.962, 1.762, 15.755], [3.898, 6.251, 25.27], [0.524, 7.85, 15.961], [2.146, 3.666, 24.169], [5.391, 9.854, 20.322], [9.146, 8.918, 24.169], [3.315, 3.003, 19.617], [5.649, 5.106, 25.693], [7.492, 2.449, 21.498], [0.408, 7.69, 21.498], [7.395, 7.506, 23.685], [0.398, 6.253, 25.27], [0.393, 7.505, 23.685], [9.146, 7.547, 25.643], [3.655, 5.56, 18.358], [2.115, 1.632, 18.42], [5.648, 10.356, 25.692], [4.344, 7.259, 17.806], [5.598, 0.146, 16.22], [5.856, 6.186, 21.593], [9.099, 3.557, 22.06], [2.143, 7.546, 25.645], [9.312, 1.682, 13.626], [2.145, 8.917, 24.171], [7.398, 6.252, 25.269], [3.891, 7.505, 23.686], [9.216, 1.041, 21.604], [0.396, 1.003, 25.267], [0.396, 10.03, 23.879], [0.32, 2.404, 21.528], [5.664, 3.219, 21.965], [2.235, 8.315, 22.047], [1.085, 6.638, 19.959], [0.392, 2.254, 23.683], [5.638, 8.744, 22.072], [1.401, 1.344, 20.294], [0.478, 4.482, 16.419], [7.399, 7.341, 21.587], [9.146, 10.356, 25.693], [3.89, 2.254, 23.683], [2.276, 4.846, 19.493], [0.398, 4.782, 23.88], [2.147, 10.355, 25.693], [3.179, 5.441, 21.129], [5.644, 2.297, 25.638], [4.201, 0.595, 21.248], [4.062, 7.115, 21.593], [2.149, 5.104, 25.694], [3.897, 1.003, 25.268], [9.143, 2.297, 25.639], [3.896, 4.781, 23.879], [5.644, 7.547, 25.641], [9.146, 3.668, 24.167], [2.077, 3.252, 22.121], [7.397, 1.004, 25.266], [3.896, 10.03, 23.879], [9.453, 1.272, 19.006], [1.476, 3.406, 17.837], [5.646, 8.918, 24.168], [3.848, 2.472, 21.47], [7.392, 2.257, 23.682], [4.414, 8.049, 19.791], [7.98, 2.212, 17.899], [9.147, 5.106, 25.693], [9.106, 8.78, 22.025], [7.397, 4.783, 23.877], [7.776, 3.314, 19.672], [3.608, 1.588, 16.973], [9.21, 3.78, 17.535], [2.632, 8.168, 17.627], [6.112, 8.229, 17.497], [4.352, 6.496, 15.848], [2.156, 5.304, 15.454], [1.181, 10.369, 17.828], [9.478, 5.167, 15.141], [9.285, 8.659, 18.082], [8.528, 6.299, 14.844], [3.352, 6.002, 14.814], [7.785, 6.078, 18.967], [7.426, 5.783, 13.881], [7.923, 1.877, 14.257], [7.432, 9.215, 16.454], [7.009, 0.839, 13.553], [0.716, 8.364, 17.98], [7.964, 6.983, 16.063], [4.687, 0.133, 18.566], [2.841, 7.288, 14.095], [9.246, 5.092, 19.382], [7.367, 3.24, 13.83], [6.945, 0.75, 20.497], [5.944, 2.166, 17.707], [9.26, 9.654, 15.386], [0.246, 9.17, 20.095], [9.162, 6.329, 21.229], [0.168, 5.959, 17.831], [4.984, 1.014, 17.316], [8.871, 10.163, 20.036]]}, "structure_after_r2SCAN": {"cell_angstrom": [10.5, 10.5, 31.0], "elements": "Si O O Si Si O O O O Si O O O Si O Si O Si O O O O Si O Si Si Si Si O O Si O O O Si Si Si Si O O O O Si O O O Si O O O O O O O O Si O O O O O O O O O Si O Si O Si O Si O O O Hf O O Hf O Hf Hf Hf O O Hf Hf O Hf O O O Hf O Hf O O O O O Hf Hf O O Hf O Hf O O O O O O Hf Hf O O Hf O O O O O Hf O Hf O O O Hf O Hf O O O Hf Hf O O Hf O O O O O O O O O O O O O P P O O P U O U O O O U O O O O O O O P U", "tags": "011110101110101011011100011100110011010010000101001111111101111000100001212211212121211222211211112122212211112111122122121122222212211212112121111111111111111111111111111111", "positions_angstrom": [[6.169, 8.598, 8.687], [0.778, 10.301, 11.485], [9.841, 3.101, 10.025], [9.785, 9.92, 11.089], [7.612, 4.446, 12.836], [3.147, 6.063, 6.928], [3.551, 5.508, 10.92], [7.966, 6.501, 6.184], [5.355, 8.078, 9.97], [7.418, 9.657, 13.123], [9.568, 7.156, 14.08], [3.481, 0.656, 8.348], [6.328, 4.572, 11.951], [1.668, 5.991, 7.618], [7.963, -0.196, 17.864], [1.436, 3.488, 6.319], [3.07, 9.446, 12.599], [2.073, 0.209, 12.346], [7.749, 8.847, 8.878], [0.736, 2.788, 15.198], [5.075, 1.365, 10.328], [1.857, 7.269, 11.702], [9.06, 3.06, 6.664], [9.16, 4.525, 7.309], [2.323, 1.757, 8.535], [10.354, 3.901, 11.334], [4.693, 5.06, 12.08], [2.086, 6.083, 10.62], [2.502, 4.258, 5.306], [5.231, 5.897, 5.528], [8.626, 7.725, 9.652], [9.009, 4.455, 12.064], [0.892, 1.212, 9.057], [1.892, 6.64, 9.098], [6.137, 7.679, 11.324], [0.535, 2.113, 13.788], [6.396, 6.218, 6.672], [2.281, 8.098, 12.984], [6.425, 4.864, 7.609], [9.197, 1.808, 7.698], [7.221, 8.732, 14.45], [5.918, 7.503, 7.528], [6.14, 3.351, 7.032], [2.119, 2.193, 6.983], [5.834, 2.175, 8.102], [2.988, 2.858, 9.552], [3.899, 4.96, 5.955], [6.344, 9.121, 12.08], [10.445, 3.09, 5.724], [4.702, 3.563, 6.283], [0.955, 8.735, 13.667], [2.856, 1.306, 11.56], [0.851, 5.062, 10.888], [0.639, 3.013, 12.45], [5.268, 6.696, 12.216], [3.855, 2.324, 10.858], [4.264, 3.434, 11.892], [9.158, 0.582, 10.132], [7.493, 2.953, 6.15], [4.126, 5.051, 13.724], [7.622, 7.111, 10.812], [9.856, 8.485, 10.351], [1.54, 0.87, 13.729], [9.209, 6.753, 8.516], [0.376, 6.528, 6.697], [5.028, 0.92, 8.766], [8.865, 9.706, 12.427], [9.854, 1.72, 9.18], [5.696, 10.062, 8.266], [9.309, 6.097, 7.067], [1.32, 4.409, 7.679], [10.458, 8.339, 14.822], [7.851, 9.578, 23.961], [0.718, 3.588, 20.169], [2.597, 1.843, 25.727], [6.102, 3.214, 24.252], [7.746, 8.366, 20.159], [8.152, 1.757, 15.821], [4.353, 5.798, 25.354], [0.793, 7.671, 16.021], [2.601, 3.213, 24.254], [5.803, 9.442, 20.413], [9.6, 8.464, 24.254], [3.636, 2.534, 19.689], [6.104, 4.652, 25.778], [7.92, 2.024, 21.593], [0.874, 7.26, 21.583], [7.85, 7.052, 23.77], [0.853, 5.799, 25.354], [0.848, 7.051, 23.77], [9.601, 7.094, 25.728], [4.054, 5.167, 18.375], [2.345, 1.335, 18.465], [6.103, 9.902, 25.777], [4.671, 6.902, 17.878], [5.89, -0.147, 16.276], [6.319, 5.763, 21.71], [9.531, 3.139, 22.125], [2.598, 7.092, 25.73], [9.464, 1.564, 13.694], [2.6, 8.463, 24.256], [7.853, 5.799, 25.354], [4.346, 7.051, 23.771], [9.64, 0.632, 21.686], [0.851, 0.55, 25.352], [0.851, 9.577, 23.964], [0.757, 2.02, 21.619], [6.12, 2.813, 22.052], [2.696, 7.862, 22.125], [1.548, 6.152, 20.085], [0.847, 1.801, 23.768], [6.088, 8.316, 22.144], [1.669, 0.919, 20.311], [0.774, 4.272, 16.474], [7.843, 6.922, 21.643], [9.601, 9.902, 25.778], [4.344, 1.801, 23.768], [2.734, 4.439, 19.586], [0.853, 4.328, 23.965], [2.602, 9.901, 25.778], [3.735, 4.944, 21.191], [6.098, 1.844, 25.723], [4.652, 0.227, 21.324], [4.526, 6.664, 21.681], [2.604, 4.651, 25.779], [4.352, 0.55, 25.352], [9.598, 1.844, 25.724], [4.351, 4.327, 23.964], [6.099, 7.094, 25.726], [9.601, 3.215, 24.252], [2.52, 2.816, 22.198], [7.852, 0.55, 25.351], [4.35, 9.577, 23.964], [9.78, 0.86, 19.015], [1.829, 3.156, 17.844], [6.1, 8.465, 24.253], [4.306, 2.101, 21.552], [7.847, 1.803, 23.767], [4.819, 7.636, 19.886], [8.292, 1.903, 17.966], [9.602, 4.652, 25.778], [9.55, 8.381, 22.075], [7.852, 4.33, 23.962], [8.17, 2.937, 19.772], [3.907, 1.172, 17.153], [9.573, 3.486, 17.677], [2.98, 7.832, 17.733], [6.424, 7.909, 17.579], [4.571, 6.368, 15.856], [2.356, 5.229, 15.506], [1.504, 10.002, 17.871], [9.707, 4.946, 15.233], [9.631, 8.431, 18.22], [8.791, 6.09, 14.904], [3.534, 5.934, 14.824], [8.16, 5.722, 19.266], [7.639, 5.638, 13.98], [8.082, 1.785, 14.317], [7.664, 8.919, 16.464], [7.165, 0.696, 13.709], [1.052, 8.022, 18.052], [8.227, 6.759, 16.144], [5.134, -0.309, 18.651], [3.026, 7.24, 14.144], [9.652, 4.705, 19.537], [7.499, 3.109, 13.815], [7.386, 0.346, 20.54], [6.243, 1.818, 17.858], [9.49, 9.464, 15.486], [0.693, 8.717, 20.159], [9.641, 5.908, 21.37], [0.386, 5.742, 17.924], [5.312, 0.649, 17.452], [9.304, 9.771, 20.135]]}, "run_times": ["melt and quench of 2 cells with the learned potential PET-MAD, 64 runs (174 atoms): 2,369 to 5,615 s each on 4 vCPUs (AMD EPYC, Intel Xeon).", "r²SCAN relaxation, 128 runs (174 atoms): 483 to 8,116 s each on 16 vCPUs (AMD EPYC, Intel Xeon).", "HSE06 single point, 4 runs (174 atoms): 619 to 844 s each on 16 vCPUs (AMD EPYC)."]}